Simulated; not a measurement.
{"formula": "SrCo2(PO4)2", "space_group": "P-1", "property": "infrared spectrum", "method": {"name": "r²SCAN+U (U = 2.3 eV on Co), from the harmonic vibrations at Γ and the Born charges, with those charges from Berry phases, and with the electronic permittivity in HSE06", "program": "dft", "known_error": "In our tests of r²SCAN on 200 measured infrared and Raman lines of 41 crystals, half of the frequencies were within 1.6% and nine in ten within 7%, soft ones worst, but no intensity was compared with a measurement; none of those tests was on a magnet."}, "notes": ["In our tests HSE06's electronic permittivity was 5% below the measured one in MnO, and 7 to 25% below PBEsol+U's in four oxides.", "By symmetry, the optical modes are 39Ag, seen in Raman spectra alone; and 36Au, seen in infrared spectra alone.", "Only a few kinds of bond are examined in naming a mode's motion, so it may also stretch others.", "The lines are at their harmonic, transverse frequencies. Stability away from Γ wasn't calculated. Intensities are areas, averaged over directions and for a mole of the formula as it's written. A relative one has the largest as 100, and is null where symmetry forbids the line. Only the main shares of the kinetic energy are given.", "The remaining notes are on the crystal's structure and ground state.", "In our tests on oxides, the gap in r²SCAN with a U missed measured ones by 0.5 eV on average, and was about as often too wide as too narrow.", "r²SCAN+U can choose the wrong magnetic order, or give one to a crystal that really has none."], "caution": "Some of these results are doubtful; see the notes after them.", "structure": {"cell": {"a": 5.02, "b": 8.661, "c": 9.294, "alpha": 114.27, "beta": 102.92, "gamma": 92.97}, "sites": [["Sr", "2i", 0.225, 0.2336, 0.0531], ["Co", "2i", 0.1592, 0.4174, 0.706], ["Co", "2i", 0.3845, 0.1082, 0.4145], ["P", "2i", 0.106, 0.7805, 0.6894], ["P", "2i", 0.3066, 0.7081, 0.187], ["O", "2i", 0.0088, 0.3347, 0.8414], ["O", "2i", 0.0092, 0.6196, 0.7066], ["O", "2i", 0.0267, 0.9355, 0.8186], ["O", "2i", 0.0695, 0.2313, 0.4783], ["O", "2i", 0.3553, 0.7538, 0.0535], ["O", "2i", 0.4165, 0.7958, 0.6992], ["O", "2i", 0.423, 0.8662, 0.3588], ["O", "2i", 0.4406, 0.5568, 0.2007]], "relaxed_in": "r²SCAN+U (U = 2.3 eV on Co)", "starting_structure": "a calculated one from the Materials Project"}, "values": {"infrared_active_lines": 36, "strongest_line_cm-1": 1068, "its_intensity_km_per_mol": 1239, "total_intensity_km_per_mol": 8048, "highest_polar_longitudinal_frequency_cm-1": 1186, "lines": [{"frequency_cm-1": 68, "symmetry": "Ag", "relative_intensity": null, "raman_active": true, "kinetic_energy": "O 35%, Co 28%, Sr 21%"}, {"frequency_cm-1": 80, "symmetry": "Au", "relative_intensity": 1, "raman_active": false, "kinetic_energy": "Co 50%, O 40%"}, {"frequency_cm-1": 80, "symmetry": "Ag", "relative_intensity": null, "raman_active": true, "kinetic_energy": "Co 32%, O 32%, Sr 22%"}, {"frequency_cm-1": 88, "symmetry": "Ag", "relative_intensity": null, "raman_active": true, "kinetic_energy": "Co 44%, O 37%"}, {"frequency_cm-1": 99, "symmetry": "Ag", "relative_intensity": null, "raman_active": true, "kinetic_energy": "O 50%, Co 35%"}, {"frequency_cm-1": 109, "symmetry": "Au", "relative_intensity": 1, "raman_active": false, "kinetic_energy": "O 42%, Co 35%, Sr 16%"}, {"frequency_cm-1": 111, "symmetry": "Ag", "relative_intensity": null, "raman_active": true, "kinetic_energy": "Co 39%, O 33%, Sr 20%"}, {"frequency_cm-1": 118, "symmetry": "Ag", "relative_intensity": null, "raman_active": true, "kinetic_energy": "Sr 62%, O 21%"}, {"frequency_cm-1": 122, "symmetry": "Au", "relative_intensity": 4, "raman_active": false, "kinetic_energy": "Sr 43%, O 28%, Co 20%"}, {"frequency_cm-1": 129, "symmetry": "Au", "relative_intensity": 3, "raman_active": false, "kinetic_energy": "Sr 52%, O 26%, Co 17%"}, {"frequency_cm-1": 134, "symmetry": "Ag", "relative_intensity": null, "raman_active": true, "kinetic_energy": "Sr 47%, O 30%, Co 21%"}, {"frequency_cm-1": 139, "symmetry": "Au", "relative_intensity": 2, "raman_active": false, "kinetic_energy": "O 48%, Co 44%"}, {"frequency_cm-1": 139, "symmetry": "Ag", "relative_intensity": null, "raman_active": true, "kinetic_energy": "O 60%, Co 22%"}, {"frequency_cm-1": 143, "symmetry": "Ag", "relative_intensity": null, "raman_active": true, "kinetic_energy": "O 42%, Sr 36%, Co 16%"}, {"frequency_cm-1": 144, "symmetry": "Ag", "relative_intensity": null, "raman_active": true, "kinetic_energy": "O 64%, Sr 22%"}, {"frequency_cm-1": 148, "symmetry": "Au", "relative_intensity": 1, "raman_active": false, "kinetic_energy": "O 72%"}, {"frequency_cm-1": 155, "symmetry": "Au", "relative_intensity": 3, "raman_active": false, "kinetic_energy": "O 66%"}, {"frequency_cm-1": 167, "symmetry": "Au", "relative_intensity": 2, "raman_active": false, "kinetic_energy": "O 75%"}, {"frequency_cm-1": 168, "symmetry": "Ag", "relative_intensity": null, "raman_active": true, "kinetic_energy": "O 57%, Co 25%"}, {"frequency_cm-1": 178, "symmetry": "Ag", "relative_intensity": null, "raman_active": true, "kinetic_energy": "O 68%, Co 20%", "motion": "turns PO₄ groups"}, {"frequency_cm-1": 179, "symmetry": "Au", "relative_intensity": 5, "raman_active": false, "kinetic_energy": "O 71%, Co 19%", "motion": "turns PO₄ groups"}, {"frequency_cm-1": 181, "symmetry": "Au", "relative_intensity": 11, "raman_active": false, "kinetic_energy": "Sr 64%, O 19%"}, {"frequency_cm-1": 195, "symmetry": "Ag", "relative_intensity": null, "raman_active": true, "kinetic_energy": "O 36%, Co 29%, Sr 26%"}, {"frequency_cm-1": 211, "symmetry": "Au", "relative_intensity": 13, "raman_active": false, "kinetic_energy": "Co 48%, O 44%"}, {"frequency_cm-1": 235, "symmetry": "Ag", "relative_intensity": null, "raman_active": true, "kinetic_energy": "O 44%, Co 40%"}, {"frequency_cm-1": 237, "symmetry": "Au", "relative_intensity": 8, "raman_active": false, "kinetic_energy": "O 51%, Co 43%"}, {"frequency_cm-1": 240, "symmetry": "Ag", "relative_intensity": null, "raman_active": true, "kinetic_energy": "O 56%, Co 28%, P 15%"}, {"frequency_cm-1": 256, "symmetry": "Au", "relative_intensity": 20, "raman_active": false, "kinetic_energy": "O 44%, Co 41%"}, {"frequency_cm-1": 257, "symmetry": "Ag", "relative_intensity": null, "raman_active": true, "kinetic_energy": "O 51%, Co 34%"}, {"frequency_cm-1": 264, "symmetry": "Au", "relative_intensity": 2, "raman_active": false, "kinetic_energy": "O 51%, Co 41%"}, {"frequency_cm-1": 266, "symmetry": "Ag", "relative_intensity": null, "raman_active": true, "kinetic_energy": "O 58%, Co 36%"}, {"frequency_cm-1": 310, "symmetry": "Ag", "relative_intensity": null, "raman_active": true, "kinetic_energy": "O 60%, Co 21%, P 17%"}, {"frequency_cm-1": 314, "symmetry": "Au", "relative_intensity": 2, "raman_active": false, "kinetic_energy": "O 82%", "motion": "turns PO₄ groups"}, {"frequency_cm-1": 329, "symmetry": "Ag", "relative_intensity": null, "raman_active": true, "kinetic_energy": "O 71%, Co 19%"}, {"frequency_cm-1": 333, "symmetry": "Au", "relative_intensity": 13, "raman_active": false, "kinetic_energy": "O 61%, Co 23%, P 16%"}, {"frequency_cm-1": 344, "symmetry": "Au", "relative_intensity": 4, "raman_active": false, "kinetic_energy": "O 63%, Co 29%"}, {"frequency_cm-1": 346, "symmetry": "Ag", "relative_intensity": null, "raman_active": true, "kinetic_energy": "O 50%, Co 34%, P 16%"}, {"frequency_cm-1": 351, "symmetry": "Au", "relative_intensity": 17, "raman_active": false, "kinetic_energy": "O 59%, Co 25%, P 15%"}, {"frequency_cm-1": 360, "symmetry": "Ag", "relative_intensity": null, "raman_active": true, "kinetic_energy": "O 79%, Co 17%"}, {"frequency_cm-1": 383, "symmetry": "Au", "relative_intensity": 0, "raman_active": false, "kinetic_energy": "O 98%", "motion": "bends PO₄ groups"}, {"frequency_cm-1": 385, "symmetry": "Ag", "relative_intensity": null, "raman_active": true, "kinetic_energy": "O 94%", "motion": "bends PO₄ groups"}, {"frequency_cm-1": 400, "symmetry": "Au", "relative_intensity": 3, "raman_active": false, "kinetic_energy": "O 84%", "motion": "bends PO₄ groups"}, {"frequency_cm-1": 408, "symmetry": "Ag", "relative_intensity": null, "raman_active": true, "kinetic_energy": "O 83%", "motion": "bends PO₄ groups"}, {"frequency_cm-1": 480, "symmetry": "Au", "relative_intensity": 4, "raman_active": false, "kinetic_energy": "O 84%", "motion": "bends PO₄ groups"}, {"frequency_cm-1": 483, "symmetry": "Ag", "relative_intensity": null, "raman_active": true, "kinetic_energy": "O 87%", "motion": "bends PO₄ groups"}, {"frequency_cm-1": 522, "symmetry": "Au", "relative_intensity": 8, "raman_active": false, "kinetic_energy": "O 68%, P 30%", "motion": "bends PO₄ groups"}, {"frequency_cm-1": 525, "symmetry": "Ag", "relative_intensity": null, "raman_active": true, "kinetic_energy": "O 77%, P 19%", "motion": "bends PO₄ groups"}, {"frequency_cm-1": 539, "symmetry": "Ag", "relative_intensity": null, "raman_active": true, "kinetic_energy": "O 88%", "motion": "bends PO₄ groups"}, {"frequency_cm-1": 553, "symmetry": "Au", "relative_intensity": 10, "raman_active": false, "kinetic_energy": "O 86%", "motion": "bends PO₄ groups"}, {"frequency_cm-1": 567, "symmetry": "Ag", "relative_intensity": null, "raman_active": true, "kinetic_energy": "O 81%", "motion": "bends PO₄ groups"}, {"frequency_cm-1": 568, "symmetry": "Au", "relative_intensity": 4, "raman_active": false, "kinetic_energy": "O 86%", "motion": "bends PO₄ groups"}, {"frequency_cm-1": 594, "symmetry": "Au", "relative_intensity": 19, "raman_active": false, "kinetic_energy": "O 70%, P 26%", "motion": "bends PO₄ groups"}, {"frequency_cm-1": 597, "symmetry": "Ag", "relative_intensity": null, "raman_active": true, "kinetic_energy": "O 69%, P 27%", "motion": "bends PO₄ groups"}, {"frequency_cm-1": 599, "symmetry": "Au", "relative_intensity": 10, "raman_active": false, "kinetic_energy": "O 72%, P 26%", "motion": "bends PO₄ groups"}, {"frequency_cm-1": 606, "symmetry": "Ag", "relative_intensity": null, "raman_active": true, "kinetic_energy": "O 74%, P 24%", "motion": "bends PO₄ groups"}, {"frequency_cm-1": 620, "symmetry": "Au", "relative_intensity": 24, "raman_active": false, "kinetic_energy": "O 74%, P 24%", "motion": "bends PO₄ groups"}, {"frequency_cm-1": 628, "symmetry": "Ag", "relative_intensity": null, "raman_active": true, "kinetic_energy": "O 76%, P 20%", "motion": "bends PO₄ groups"}, {"frequency_cm-1": 648, "symmetry": "Ag", "relative_intensity": null, "raman_active": true, "kinetic_energy": "O 79%, P 18%", "motion": "bends PO₄ groups"}, {"frequency_cm-1": 655, "symmetry": "Au", "relative_intensity": 13, "raman_active": false, "kinetic_energy": "O 83%", "motion": "bends PO₄ groups"}, {"frequency_cm-1": 913, "symmetry": "Au", "relative_intensity": 61, "raman_active": false, "kinetic_energy": "O 73%, P 26%", "motion": "stretches P–O"}, {"frequency_cm-1": 944, "symmetry": "Ag", "relative_intensity": null, "raman_active": true, "kinetic_energy": "O 83%, P 17%", "motion": "stretches P–O"}, {"frequency_cm-1": 949, "symmetry": "Au", "relative_intensity": 26, "raman_active": false, "kinetic_energy": "O 88%", "motion": "stretches P–O"}, {"frequency_cm-1": 964, "symmetry": "Ag", "relative_intensity": null, "raman_active": true, "kinetic_energy": "O 99%", "motion": "stretches P–O symmetrically"}, {"frequency_cm-1": 973, "symmetry": "Au", "relative_intensity": 30, "raman_active": false, "kinetic_energy": "O 88%", "motion": "stretches P–O"}, {"frequency_cm-1": 990, "symmetry": "Ag", "relative_intensity": null, "raman_active": true, "kinetic_energy": "O 77%, P 23%", "motion": "stretches P–O"}, {"frequency_cm-1": 993, "symmetry": "Au", "relative_intensity": 51, "raman_active": false, "kinetic_energy": "O 69%, P 30%", "motion": "stretches P–O antisymmetrically"}, {"frequency_cm-1": 1004, "symmetry": "Ag", "relative_intensity": null, "raman_active": true, "kinetic_energy": "O 61%, P 39%", "motion": "stretches P–O antisymmetrically"}, {"frequency_cm-1": 1008, "symmetry": "Au", "relative_intensity": 98, "raman_active": false, "kinetic_energy": "O 59%, P 41%", "motion": "stretches P–O antisymmetrically"}, {"frequency_cm-1": 1009, "symmetry": "Ag", "relative_intensity": null, "raman_active": true, "kinetic_energy": "O 60%, P 40%", "motion": "stretches P–O antisymmetrically"}, {"frequency_cm-1": 1063, "symmetry": "Au", "relative_intensity": 53, "raman_active": false, "kinetic_energy": "O 57%, P 42%", "motion": "stretches P–O antisymmetrically"}, {"frequency_cm-1": 1068, "symmetry": "Au", "relative_intensity": 100, "raman_active": false, "kinetic_energy": "O 63%, P 37%", "motion": "stretches P–O antisymmetrically"}, {"frequency_cm-1": 1070, "symmetry": "Ag", "relative_intensity": null, "raman_active": true, "kinetic_energy": "O 59%, P 40%", "motion": "stretches P–O antisymmetrically"}, {"frequency_cm-1": 1085, "symmetry": "Ag", "relative_intensity": null, "raman_active": true, "kinetic_energy": "O 60%, P 40%", "motion": "stretches P–O antisymmetrically"}, {"frequency_cm-1": 1134, "symmetry": "Ag", "relative_intensity": null, "raman_active": true, "kinetic_energy": "O 57%, P 43%", "motion": "stretches P–O antisymmetrically"}, {"frequency_cm-1": 1157, "symmetry": "Au", "relative_intensity": 22, "raman_active": false, "kinetic_energy": "O 57%, P 43%", "motion": "stretches P–O antisymmetrically"}]}, "ground_state": {"method": "r²SCAN+U", "program": "dft", "energy_above_hull_meV_per_atom": 0, "magnetic_order": "ferrimagnetic"}, "notes_on_the_results": {"notes": ["The second strongest line, at 1008 cm⁻¹, is 98% as strong as the strongest, so a small error could make them change places.", "The Born charges, as means over directions and each element's atoms, are 2.58 for Sr, 2.14 for Co, 3.49 for P and −1.73 for O. A line's dipole needn't follow from the mean Born charges, since their principal values run from −2.85 to −0.89 for O.", "The remaining notes are on the crystal's structure and ground state.", "Its opposed Co moments are equal, as in an antiferromagnet, and it counts as ferrimagnetic only because no symmetry relates their sites."]}, "run_times": {"this_property": ["r²SCAN+U finite-difference Γ-point phonons with their ground state (26 atoms, 36 k-points, spin-polarised): 2.0 h on 16 vCPUs (AMD EPYC).", "r²SCAN+U single point with Berry-phase polarisation, 79 runs (26 atoms, 45 k-points, spin-polarised): 2.1 to 4.0 min each on 16 vCPUs (AMD EPYC), summing to 3.7 h.", "HSE06 single point (26 atoms, 12 k-points, spin-polarised): 5.2 min on 16 vCPUs (AMD EPYC).", "HSE06 DFPT permittivity and Born charges with their ground state (26 atoms, 12 k-points, spin-polarised): 24 min on 32 vCPUs (AMD EPYC).", "Together these used 106 vCPU-hours."]}}